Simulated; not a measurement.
{"formula": "KNi(SO4)2", "space_group": "P-3", "property": "altermagnetism and spin splitting", "method": {"name": "r²SCAN+U (U = 2.4 eV on Ni)", "program": "dft", "known_error": "Its classing of a given order agreed with a second analysis for all 137 antiferromagnets in our tests, so it is as sure as the calculated order and structure."}, "notes": ["These values belong to the calculated collinear order, which may well not be the real one, and another order would have others.", "The remaining notes are on the crystal's structure and ground state.", "In our tests on oxides of divalent Mn or Ni, the gap in r²SCAN with a U was mostly too narrow, by up to 1.8 eV.", "r²SCAN+U can choose the wrong magnetic order, or give one to a crystal that really has none."], "caution": "The crystal's structure or ground state is in some doubt; see the notes after the results.", "values": {"is_altermagnet": false, "largest_spin_moment_within_a_sphere_μB": 1.4}, "structure": {"cell": {"a": 4.745, "c": 7.998}, "sites": [["K", "1a", 0, 0, 0], ["Ni", "1b", 0, 0, 0.5], ["S", "2d", "1/3", "2/3", 0.29], ["O", "2d", "1/3", "2/3", 0.1076], ["O", "6g", 0.0529, 0.3559, 0.3494]], "relaxed_in": "r²SCAN+U (U = 2.4 eV on Ni)", "starting_structure": "a calculated one from the Alexandria database"}, "ground_state": {"method": "r²SCAN+U", "program": "dft", "energy_above_hull_meV_per_atom": 54, "magnetic_order": "antiferromagnetic"}, "notes_on_the_results": {"notes": ["In the calculated order, spins are opposed in 2/3 of the Ni–Ni pairs at 4.74 Å. The real crystal's pattern can be another.", "It isn't an altermagnet, since a translation takes one spin's atoms to the other's, which makes the two spins' bands the same at every k-point. None of the orders that were searched is one.", "The remaining notes are on the crystal's structure and ground state.", "A distortion to a lower symmetry strains the crystal by up to 1.9% and shifts atoms by up to 0.05 Å, which is averaged out in the structure that is given."]}}